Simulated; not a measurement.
{"material": "amorphous Sn₇₁Ga₂₁In₈ oxide", "nominal_atomic_percent": {"Ga": 7.36, "In": 2.8, "O": 64.97, "Sn": 24.87}, "how_its_cells_were_made": "The learned potential PET-MAD-S 1.6 cooled 6 melts of about 99 atoms (starting temperature 3400 to 3700 K) at 74 to 81 K/ps, with its pressure corrected to DFT's, to 45% of their starting temperature, and then to 300 K in a few ps. VASP, in r²SCAN+rVV10 without spin, then relaxed each glass's atoms and volume at 0 K. Springs kept the hot anions from pairing. So fast a quench leaves more disorder than a real glass has, and the composition may really crystallise or unmix.", "cell": "Number 2 of 6. One cell's values scatter about the glass's.", "atoms_in_the_cell": {"Ga": 7, "In": 3, "O": 65, "Sn": 25}, "structure": {"method": "A learned potential's quench, last relaxed in r²SCAN+rVV10 by our DFT code.", "cubic_cell_side_angstrom": 10.84, "positions_angstrom": {"Ga": [[5.26, 9.12, 2.1], [7.35, 3.12, 0.04], [4.13, 8.72, 6.85], [5.14, 1.85, 5.63], [1.12, 7.59, 3.74], [8.05, 1.76, 7.71], [2.36, 3.54, 4.64]], "In": [[1.82, 5.42, 1.69], [4.1, 6.36, 3.79], [8.45, 8.77, 3.09]], "O": [[2.6, 7.18, 2.66], [3.83, 10.0, 2.83], [8.97, 3.08, 3.67], [5.55, 7.21, 10.25], [1.6, 7.79, 5.51], [9.19, 2.6, 6.5], [10.64, 1.05, 0.43], [5.53, 2.88, 10.75], [0.62, 3.13, 5.29], [2.26, 7.24, 10.53], [8.16, 5.38, 2.4], [10.62, 9.37, 9.94], [3.61, 6.55, 7.82], [5.98, 5.13, 8.2], [8.69, 5.34, 4.94], [8.26, 0.4, 4.67], [10.63, 5.86, 6.54], [10.21, 0.88, 2.99], [7.58, 8.46, 4.97], [9.76, 9.37, 1.59], [9.94, 7.45, 3.87], [10.65, 6.24, 1.32], [5.96, 4.44, 2.2], [4.9, 1.6, 2.2], [4.57, 7.4, 5.65], [2.93, 2.31, 0.42], [6.34, 2.6, 4.34], [3.04, 5.12, 5.55], [6.55, 1.06, 6.92], [9.23, 6.77, 9.82], [3.77, 4.35, 9.25], [3.77, 9.05, 8.76], [3.33, 1.89, 4.95], [0.98, 5.65, 3.87], [2.95, 9.94, 6.06], [1.34, 10.53, 8.32], [0.7, 0.36, 5.46], [5.74, 5.34, 4.73], [5.03, 3.37, 6.7], [4.9, 9.96, 0.4], [7.23, 5.06, 10.56], [7.76, 7.78, 1.28], [9.2, 3.44, 0.16], [5.46, 7.34, 2.46], [0.44, 2.35, 8.69], [2.01, 10.18, 0.38], [1.25, 7.91, 7.96], [1.29, 4.51, 10.53], [7.24, 2.79, 8.96], [7.75, 6.95, 7.24], [0.18, 3.81, 2.2], [3.12, 4.12, 3.01], [9.83, 8.97, 6.41], [1.17, 9.46, 3.44], [2.01, 0.97, 2.57], [6.84, 10.01, 2.49], [1.59, 4.45, 7.77], [5.51, 0.14, 4.77], [9.06, 0.39, 8.25], [3.89, 5.35, 0.86], [7.71, 1.89, 1.55], [9.46, 4.53, 8.64], [5.87, 9.27, 7.4], [7.54, 9.49, 9.79], [3.63, 1.82, 8.62]], "Sn": [[2.58, 0.04, 4.3], [7.81, 5.72, 8.72], [5.65, 9.14, 9.51], [9.12, 7.19, 5.84], [10.24, 5.11, 10.55], [5.21, 3.05, 8.71], [2.21, 3.06, 9.37], [9.99, 1.6, 4.86], [4.34, 3.45, 1.48], [10.65, 0.53, 9.32], [6.58, 6.17, 1.24], [1.76, 6.27, 6.84], [10.0, 5.32, 3.23], [10.65, 3.86, 7.11], [3.5, 0.48, 1.2], [0.89, 9.47, 6.57], [6.67, 1.03, 3.13], [0.54, 10.51, 1.84], [7.24, 4.32, 3.9], [1.84, 8.93, 9.59], [8.99, 8.55, 10.74], [4.91, 5.49, 6.54], [9.72, 2.39, 1.78], [3.81, 6.23, 9.87], [6.99, 10.14, 5.92]]}}, "density": {"method": "The volume that VASP's r²SCAN+rVV10 gave after the learned potential's quench.", "known_error": "It was 4% from the measured density (root mean square) in 45 oxide glasses and dense films.", "g_per_cm3": 6.31}, "thermal_conductivity": {"method": "Calculated by the harmonic theory of Allen and Feldman, in r²SCAN+rVV10 without spin, by our plane-wave PAW DFT code. That relaxed the cell's atoms again at its volume, to 0.003 eV/Å, and found its force constants by perturbation theory, at 500 eV and Γ. They were interpolated to 4×4×4 wavevectors, with the long-ranged forces of the Born charges. A mode's diffusivity sums its couplings to the others by the heat flux, and we gave that sum's delta function a Gaussian's standard deviation of 1.1 meV, which is four spacings of the lower half of the modes. The modes have Bose–Einstein statistics, and the structure is frozen at every temperature. Anharmonicity, the long free paths of sound waves, any electrons' heat and a film's interfaces are left out.", "known_error": "It usually reads low, and it failed its check on films. For about 55 bulk oxide glasses at room temperature, it gave a median 0.8 of the measured value, and 0.65 to 1.1 for eight in ten. About a quarter of those were measured as diffusivities, which we multiplied by our own heat capacities. For 19 oxide and nitride films the median was 0.8 too, but that range was 0.5 to 1.6, and it predicted the changes between one laboratory's films no better than assuming none. In–Zn and In–Ga–Zn oxides read 0.45 to 0.75, and no oxide of Hf or Zr could be checked. Other temperatures are nearly unchecked, and the cold values can be much lower still, as Si₃N₄'s was at 100 K.", "at_300_k_w_per_m_k": 0.823, "along_x_y_and_z_at_300_k_w_per_m_k": [0.835, 0.793, 0.841], "by_temperature_w_per_m_k": {"100 K": 0.434, "150 K": 0.586, "200 K": 0.693, "250 K": 0.769, "300 K": 0.823, "400 K": 0.891, "500 K": 0.928, "600 K": 0.95}}, "dielectric_response": {"method": "Perturbation theory in r²SCAN+rVV10 by our DFT code, on a shifted 2×2×2 mesh, with the ions' part from the harmonic modes at Γ. One soft mode can dominate that part in a cell.", "known_error": "These weren't themselves checked against measurements. In 356 oxide cells both constants were a median 2% above those of a method in VASP, whose static constant erred by about 25% against measured oxides. That one was 1.6 to 1.8 times too high for five of nine films with much La or Zr, and only 0.4 to 0.6 of the four highest measured constants, those of Nb₂O₅, SrTa₂O₆, LaLuO₃ and a bismuth borate.", "electronic_dielectric_constant": 4.15, "static_dielectric_constant": 13.5, "mean_born_charges_e": {"Ga": 3.07, "In": 3.35, "O": -2.05, "Sn": 4.08}}, "run_times": ["r²SCAN+rVV10 relaxation, perturbation theory with a field and Allen–Feldman sums in our DFT code (100 atoms): 669 s on 16 vCPUs (AMD EPYC)."]}